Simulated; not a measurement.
{"formula": "Sr2CuIrO6", "space_group": "I4/m", "property": "magnetocrystalline anisotropy and orbital moments", "method": {"name": "r²SCAN with spin–orbit coupling, in the projected form, by second variation, without the spins' canting", "program": "dft", "known_error": "Our tests hardly cover such a crystal, and so don't give its error. r²SCAN has no unique form for spins that can tilt. On 60 random magnets with small cells, in the DFT code but with older PAW data and coarser k-meshes, the spin–orbit part in its multicollinear form, which we trust less, differed from the projected form's by a median of 21%, and had the other sign for 6."}, "notes": ["These values belong to the calculated collinear order, which may well not be the real one, and another order would have others.", "In the calculated order, spins are opposed in half of the Cu–Ir pairs at 3.80 Å and in half at 4.26 Å. The real crystal's pattern can be another.", "With so heavy an element, second variation can be a third off a self-consistent result.", "With 4d and 5d ions we have set three insulators against measurements, whose sizes are uncertain by a factor of two or three. For SrRu₂O₆ and NaOsO₃ r²SCAN gave the measured easy axis, but a smaller size, by up to about five times, or fifteen with canting left out. For (NH₄)₂ReF₆, with rubidium standing in for its ammonium, it gave about twice the size that a powder's susceptibility suggests, and the other sign.", "The anisotropy is for 0 K, and includes the dipolar energy. We haven't tested the orbital moments against measurements.", "An element's sites are numbered as they come in the structure.", "The remaining notes are on the crystal's structure and ground state.", "The magnetic orders were compared without spin–orbit coupling, which is strong on Ir, and can change which is lowest.", "r²SCAN+U can choose the wrong magnetic order, or give one to a crystal that really has none.", "Where Cu is beyond divalent, the gap and the moments can be false: r²SCAN with a U gave both to LaCuO₃, whose films are paramagnetic metals (Wang et al., arXiv:2504.07369, 2025)."], "caution": "Some of these results are doubtful; see the notes after them.", "structure": {"cell": {"a": 5.373, "c": 8.52}, "sites": [["Sr", "4d", 0, 0.5, 0.25], ["Cu", "2a", 0, 0, 0], ["Ir", "2b", 0, 0, 0.5], ["O", "4e", 0, 0, 0.2731], ["O", "8h", 0.1978, 0.3065, 0]], "relaxed_in": "r²SCAN+U (U = 3 eV on Cu)", "starting_structure": "a calculated one, made by putting other elements into a structure from the Materials Project or the Crystallography Open Database and relaxing it with the learned potential PET-OMat"}, "values": {"anisotropy_constant_MJ_per_m3": 2.1, "anisotropy_energy_meV_per_magnetic_atom": 0.81, "easy_axis": "[1 −0.01 −0.01]", "hard_axis": "[0.03 −0.39 1]", "direction_is_clear_of_the_known_error": null, "orbital_moments_μB": {"spins along [1 −0.01 −0.01]": {"Cu": 0.026, "Ir": -0.015, "O1": 0.026, "O2": 0.004}, "spins along [0.02 1 0.15]": {"Cu": 0.028, "Ir": -0.014, "O1": 0.024, "O2": 0.006}}}, "ground_state": {"method": "r²SCAN+U", "program": "dft", "energy_above_hull_meV_per_atom": 0, "magnetic_order": "antiferromagnetic"}, "notes_on_the_results": {"notes": ["These values may be far off, even in sign, since it is an insulator whose Cu has 5 of one spin's d orbitals, and 4 of the other's, over 80% full.", "Spin–orbit coupling is added to the collinear state by second variation. In r²SCAN the spin moments within atomic spheres are Cu ±0.63; Ir ±1.11; O1 ±0.17; O2 ±0.24, ±0.21 and ±0.12 μB. This calculation leaves out the U, so its moments and gap differ from the ground state's. The magnetic atoms are taken to be those of Cu and Ir. Without spin–orbit coupling, and on a rough k-mesh, the gap is about 0.6 eV.", "The easiest direction comes out as [1 −0.01 −0.01]. Spins along [0.02 1 0.15] cost 0.81 meV per magnetic atom more, and along [0.03 −0.39 1], the hardest, 1.15. The barrier between the first two is K = 2.10 MJ/m³, to within about 0.09 from the k-points and their smearing. The order has less symmetry than the crystal, and this is for the domain whose spins are reversed by the shortest step along b and kept by that along a.", "In meV per magnetic atom, the energy along [0.02 1 0.15] less that along [1 −0.01 −0.01] is made of +0.80 from spin–orbit coupling in second variation and +0.01 from the dipolar fields between the atoms (without a sample's shape). Half the change in each element's spin–orbit energy is Sr +0.02, Cu −0.01, Ir +0.67, O +0.01. That splits what two elements cause together equally between them, and would add up to the first part if second order were exact.", "Orbital moments are means over a site's atoms, projected on orthogonalised (Löwdin) atomic orbitals, in second variation, and positive where parallel to the atom's spin.", "The dipolar part is summed over the spin density of the run without spin–orbit coupling. It leaves out each atom's field on itself, taking an atom to be all the points that lie nearest to it.", "In its projected form, r²SCAN sees the spin density only along the direction that is being tested, so a tilt of the spins away from that direction has no exchange field. Symmetry lets the spins cant when they lie along some of these directions. The projected form leaves out the energy of that canting, which can exceed the whole anisotropy, and reverse its sign. Second variation in the multicollinear form, which includes canting but can also give an ion a false anisotropy, above all one of spin ½, would make the whole energy along [0.02 1 0.15] less that along [1 −0.01 −0.01] +1.13 meV per magnetic atom, in place of +0.81.", "The finest k-mesh has 600 points, with a smearing of 0.05 eV. The directions are compared by their free energies at that smearing. The PAW data and the cutoff, of 627 eV, are the defaults of the DFT code.", "The remaining notes are on the crystal's structure and ground state.", "In its magnetic order, a distortion shifts atoms by up to 0.03 Å, which is averaged out in the structure that is given.", "The crystal has moments on Ir, which has no U, and in our tests on such compounds the gap in r²SCAN+U was typically a third of HSE06's."]}, "run_times": {"this_property": ["r²SCAN single point (20 atoms, 75 k-points, spin-polarised): 62 s on 8 vCPUs (Intel Xeon).", "NumPy and SciPy, dipolar sum over the spin density: 11 s on 8 vCPUs (Intel Xeon).", "r²SCAN single point with force-theorem magnetic anisotropy, continued from the converged state, 2 runs (20 atoms, 75 k-points, 600-point k-mesh for the non-self-consistent bands, spin-polarised): 20 to 22 min each on 8 vCPUs (Intel Xeon).", "Together these used 5.9 vCPU-hours."]}}